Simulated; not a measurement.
{"film": "amorphous InGaZnO₄ of low density (5.53 g/cm³)", "defect": "an oxygen vacancy", "method": "Plane-wave PAW DFT in VASP 6.6.1, with the potentials In_d, Ga_d_GW, Zn, O and H, at 450 eV, in a periodic amorphous cell of about 72 metal atoms, made self-consistent at the one k-point (¼, ¼, ¼). Each run begins with a rough one in PBEsol, which in a charged cell gives a BRMIX warning, as it starts from neutral atoms. Every run is a single point at a structure that r²SCAN relaxed in our DFT code, in a cell that a learned potential had quenched. A defect's structure is a minimum from a search about one site. It needn't be the lowest there, nor its charge the stable one. The cell has one defect for about 100 O, and a uniform background cancels any charge. Its O are matched to the perfect film's by the least movement, which also names any vacant site, and a distance from the defect is from the nearest of that site and its H. r²SCAN and LAK are meta-GGAs, and HSE06 is a screened hybrid. A shift is a core electron's binding energy, as XPS sees it, less its element's mean in the perfect cell. An initial-state shift has no hole, and is that of the depth of r²SCAN's 1s level, for the metals too. A shift with the hole comes from the cost in total energy of taking an electron from one atom's O 1s, In 3d, Ga 2p or Zn 2p shell and out of the cell, while the valence electrons relax, without spin, and the atoms and the other core electrons are held. That cost less the 1s level's depth is set against its mean over eight O, or two atoms of that metal, drawn at random from the perfect cell, and the difference is added to the initial-state shift. A defect's cell is aligned with the perfect one on the levels of the half of the atoms that lie furthest from the defect. The atoms described are any hydroxyl's O, the nearest metal to any H on metal and, where electrons are trapped, the nearby metal or pair of metals whose spheres gain most s electrons in r²SCAN. Beside an H, those must also match the metals that hold the electrons in our DFT code. If that leaves no O or no metal, the most changed one is added, which is that within 4 Å whose 1s level the defect moves most, up or down. In, Ga and Zn count as bonded to O within 2.65, 2.35 and 2.5 Å, and to H within 2.45, 2.2 and 2.25, and H to O within 1.3.", "film's_making": "The film is modelled by 8 cubic, periodic and stoichiometric cells of 168 atoms, with no surface and no hydrogen of their own. A learned potential cooled each from a melt, at 10 K/ps from 1,900 to 700 K, in a swollen box that it then released, which left it less dense, with wider voids. r²SCAN relaxed the cells to zero pressure, though a cube keeps a shear stress of about 1 GPa, and aged them: it put a vacancy (neutral, and +2) or a proton at each O, or a hydride beside each metal atom, relaxed, undid that and relaxed again, and kept any form that was over 0.04 eV lower with no O–O or metal–metal bond. A wider search can still find lower ones. A sputtered or ALD film isn't made so, and its structure may differ.", "known_errors": "An initial-state shift can have the wrong sign beside a defect: in our first 450 or so defects, r²SCAN's hole added 0.4 to 1.0 eV at a hydroxyl, and took 0.3 to 1.0 eV from a metal with trapped electrons, 0.2 ± 0.1 from a hydride's metal and 0.1 ± 0.2 from an O beside a vacancy. Beside a charged defect that was alone, with no free carriers, the shifts would be roughly 0.2 eV higher for each positive charge and lower for each negative one, which can be 100% of them, and that isn't added. The few drawn atoms leave the zero of the shifts with a hole unsure by about 0.04 eV, or 8% of a shift of 0.5 eV. In five defects' cells, a cutoff of 600 eV or four k-points moved r²SCAN's shifts by at most 0.01 eV, or 2% of their mean size. Between gases, such shifts were within about 5% of those of PySCF with all electrons, though each metal had only two or three gases. No larger cell was tried, and no second code has repeated a film.", "lab_check": "Against hydroxyls' measured O 1s shifts in eight crystalline hydroxides and oxyhydroxides, r²SCAN's were 14% (0.16 eV) off on average, mostly too small, which passes our bar of 25%. LAK's and HSE06's were 12% off. In amorphous InGaZnO₄, ZnGa₂O₄ and ZnAl₂O₄, seven separations of O 1s from a metal's line, less the same in that metal's own oxide, were 92% (0.23 eV) off in r²SCAN, which misses that bar, though the sources themselves scatter by 0.1 to 0.3 eV. The shifts of metal–metal bonds in GaSe and InSe had the right sign and were 33% too small, but are too few for a test. No shift at a vacancy or a hydride was checked.", "series": "XPS shifts: oxygen vacancies in amorphous InGaZnO₄ of low density (5.53 g/cm³)", "cell": {"name": "cell 8, site 142", "atoms_with_no_defect": "In24 Ga24 Zn24 O96", "side_Å": 13.19, "film's_density_g/cm³": 5.53}, "charge": "0", "metals_about_the_vacant_site_in_the_perfect_film": "Ga2Zn2", "atoms_within_4_Å_of_the_defect_or_described_below,_by_their_numbers_in_this_cell,_xyz_in_Å": "the vacant site: 0.00 0.00 0.00; Ga 34: -0.58 0.32 1.03; Zn 51: 1.65 0.51 -0.57; Zn 60: 0.63 -1.81 0.02; O 101: -2.32 -0.52 0.64; O 124: -1.22 2.14 0.66; Ga 29: -2.10 -0.90 -1.18; O 112: -1.68 0.72 -1.93; O 143: -0.78 -2.17 -1.32; O 134: -0.09 -0.47 2.75; Ga 46: -1.18 2.35 -1.21; O 100: 2.76 -0.47 0.76; O 74: 2.20 -0.13 -2.33; O 97: 2.53 2.11 0.00; O 96: 0.40 -3.13 1.54; O 102: 2.26 -2.81 -0.56; O 165: 0.19 2.89 -2.29; Ga 25: 0.00 -2.30 3.13", "atoms": [{"line": "O 1s of atom 143", "is": "the most changed O within 4 Å", "neighbours_(and_how_many_O_each_metal_has)": "Ga at 1.82 Å (4 O), Ga at 1.84 Å (4 O), Zn at 1.97 Å (3 O)", "from_the_defect_Å": 2.66, "in_the_perfect_film": "Ga at 1.79 Å (4 O), Ga at 1.85 Å (5 O), Zn at 1.98 Å (4 O)", "moved_from_there_Å": 0.1, "initial-state_shift_in_r²SCAN_eV": 0.62, "of_which_the_change_from_the_perfect_film_eV": 0.41, "shift_with_the_hole_eV": {"r²SCAN": 0.78, "LAK": 0.78, "HSE06": 0.79}}, {"line": "Ga 2p of atom 34", "is": "a metal with a share of the trapped electrons", "neighbours": "O at 1.96, 1.97 and 1.97 Å; nearest metal Zn at 2.66 Å", "from_the_defect_Å": 1.22, "in_the_perfect_film": "O at 1.88, 1.92, 1.99, 2.02 and 2.02 Å; nearest metal Ga at 2.89 Å", "moved_from_there_Å": 0.67, "s_electrons_gained_in_r²SCAN": 0.15, "initial-state_shift_in_r²SCAN_eV": 0.81, "of_which_the_change_from_the_perfect_film_eV": 0.3, "shift_with_the_hole_eV": {"r²SCAN": 0.27, "LAK": 0.31, "HSE06": 0.25}}], "other_atoms_within_4_Å": {"columns": "the atom (and its neighbours), its distance from the defect in Å, its initial-state shift in r²SCAN, and the change in that from the perfect film, in eV", "rows": ["Zn 51 (3 O, was 4 O) 1.82 0.36 0.99", "Zn 60 (3 O, was 4 O) 1.92 1.07 0.83", "O 101 (Ga3) 2.46 0.68 0.19", "O 124 (InGa2) 2.55 0.59 0.03", "Ga 29 (4 O, was 5 O) 2.57 0.23 0.24", "O 112 (Ga2Zn) 2.66 0.51 0.26", "O 134 (Ga3) 2.80 0.69 0.26", "Ga 46 (4 O) 2.90 0.38 0.07", "O 100 (InGaZn) 2.91 -0.64 0.16", "O 74 (GaZn2) 3.20 -0.48 0.08", "O 97 (InZn2) 3.29 -1.00 0.12", "O 96 (Ga2Zn) 3.51 0.61 0.09", "O 102 (GaZn3) 3.65 0.59 0.12", "O 165 (GaZn2) 3.69 0.09 0.01", "Ga 25 (4 O) 3.88 0.18 0.17"]}, "initial-state_shifts_in_r²SCAN_of_the_cell's_95_O": {"mean_change_from_the_perfect_film_of_the_11_within_4_Å_eV": 0.16, "greatest_eV": {"here": 1.18, "at_the_same_sites_in_the_perfect_film": 1.15}, "number_over_+0.8_eV": {"here": 3, "at_the_same_sites_in_the_perfect_film": 2}}, "mean_seconds_for_one_hole_on_16_vCPUs,_with_the_last_two_starting_from_r²SCAN's_orbitals": {"the start in PBEsol": 278, "r²SCAN": 400, "LAK": 486, "HSE06": 2564}, "run_times": ["r²SCAN ground state, with core levels and field gradients, in VASP, 2 runs (167 to 168 atoms): 871 to 925 s each on 16 vCPUs (AMD EPYC).", "single points with a core hole in r²SCAN, then LAK, then HSE06, in VASP, 2 runs (167 atoms): 3,719 to 3,739 s each on 16 vCPUs (Intel Xeon).", "LAK ground state, with core levels and field gradients, in VASP (167 atoms): 1,036 s on 16 vCPUs (Intel Xeon).", "HSE06 ground state, with core levels and field gradients, in VASP (167 atoms): 3,068 s on 16 vCPUs (AMD EPYC)."]}